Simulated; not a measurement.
{"formula": "CaCo2O4", "space_group": "Pnma", "property": "infrared spectrum", "method": {"name": "r²SCAN+U (U = 2.3 eV on Co), from the harmonic vibrations at Γ and the Born charges", "program": "dft", "known_error": "In our tests of r²SCAN on 200 measured infrared and Raman lines of 41 crystals, half of the frequencies were within 1.6% and nine in ten within 7%, soft ones worst, but no intensity was compared with a measurement."}, "notes": ["By symmetry, the optical modes are 14Ag + 7B1g + 14B2g + 7B3g, seen in Raman spectra alone; 13B1u + 6B2u + 13B3u, seen in infrared spectra alone; and 7Au, seen in neither.", "Only a few kinds of bond are examined in naming a mode's motion, so it may also stretch others.", "The lines are at their harmonic, transverse frequencies. Stability away from Γ wasn't calculated. Intensities are areas, averaged over directions and for a mole of the formula as it's written. A relative one has the largest as 100, and is null where symmetry forbids the line. Brackets give the direction of the field that is absorbed. Only the main shares of the kinetic energy are given.", "The remaining notes are on the crystal's structure and ground state.", "A real form can lie above another if it is made at high pressure or temperature. DFT can also misrank two forms, as r²SCAN puts rutile above anatase, and hcp Co above bcc.", "In a compound of low-spin Fe, Co or Ni without moments, the gap in r²SCAN+U can be too wide as well as too narrow."], "values": {"infrared_active_lines": 32, "strongest_line_cm-1": 606, "its_intensity_km_per_mol": 980, "total_intensity_km_per_mol": 3549, "highest_polar_longitudinal_frequency_cm-1": 704, "lines": [{"frequency_cm-1": 135, "symmetry": "B3u (∥ a)", "relative_intensity": 0, "raman_active": false, "kinetic_energy": "Co 53%, O 26%, Ca 21%"}, {"frequency_cm-1": 139, "symmetry": "Au", "relative_intensity": null, "raman_active": false, "kinetic_energy": "Co 58%, O 26%, Ca 15%"}, {"frequency_cm-1": 142, "symmetry": "B1u (∥ c)", "relative_intensity": 0, "raman_active": false, "kinetic_energy": "Co 59%, O 26%"}, {"frequency_cm-1": 146, "symmetry": "Au", "relative_intensity": null, "raman_active": false, "kinetic_energy": "Co 68%, O 25%"}, {"frequency_cm-1": 152, "symmetry": "Ag", "relative_intensity": null, "raman_active": true, "kinetic_energy": "Co 45%, O 29%, Ca 26%"}, {"frequency_cm-1": 165, "symmetry": "B3u (∥ a)", "relative_intensity": 0, "raman_active": false, "kinetic_energy": "Co 59%, O 27%"}, {"frequency_cm-1": 180, "symmetry": "B1g", "relative_intensity": null, "raman_active": true, "kinetic_energy": "Ca 61%, Co 25%"}, {"frequency_cm-1": 189, "symmetry": "B3g", "relative_intensity": null, "raman_active": true, "kinetic_energy": "Ca 90%"}, {"frequency_cm-1": 192, "symmetry": "B2u (∥ b)", "relative_intensity": 0, "raman_active": false, "kinetic_energy": "Co 76%, O 23%"}, {"frequency_cm-1": 202, "symmetry": "B1u (∥ c)", "relative_intensity": 0, "raman_active": false, "kinetic_energy": "Co 62%, O 19%, Ca 19%"}, {"frequency_cm-1": 206, "symmetry": "Ag", "relative_intensity": null, "raman_active": true, "kinetic_energy": "Ca 64%, Co 20%, O 16%"}, {"frequency_cm-1": 206, "symmetry": "Au", "relative_intensity": null, "raman_active": false, "kinetic_energy": "Ca 74%, Co 19%"}, {"frequency_cm-1": 215, "symmetry": "B1g", "relative_intensity": null, "raman_active": true, "kinetic_energy": "Co 47%, Ca 36%, O 17%"}, {"frequency_cm-1": 216, "symmetry": "B2g", "relative_intensity": null, "raman_active": true, "kinetic_energy": "Co 60%, O 33%"}, {"frequency_cm-1": 219, "symmetry": "B2u (∥ b)", "relative_intensity": 7, "raman_active": false, "kinetic_energy": "Ca 79%, Co 17%"}, {"frequency_cm-1": 233, "symmetry": "B3u (∥ a)", "relative_intensity": 0, "raman_active": false, "kinetic_energy": "Co 63%, O 21%, Ca 16%"}, {"frequency_cm-1": 234, "symmetry": "B1u (∥ c)", "relative_intensity": 0, "raman_active": false, "kinetic_energy": "Co 75%, O 23%"}, {"frequency_cm-1": 241, "symmetry": "B3g", "relative_intensity": null, "raman_active": true, "kinetic_energy": "Co 81%, O 19%"}, {"frequency_cm-1": 247, "symmetry": "B2g", "relative_intensity": null, "raman_active": true, "kinetic_energy": "Ca 63%, O 22%, Co 16%"}, {"frequency_cm-1": 252, "symmetry": "B2g", "relative_intensity": null, "raman_active": true, "kinetic_energy": "Co 69%, O 18%"}, {"frequency_cm-1": 253, "symmetry": "B3g", "relative_intensity": null, "raman_active": true, "kinetic_energy": "Co 75%, O 18%"}, {"frequency_cm-1": 265, "symmetry": "Ag", "relative_intensity": null, "raman_active": true, "kinetic_energy": "Co 48%, Ca 38%"}, {"frequency_cm-1": 283, "symmetry": "B1g", "relative_intensity": null, "raman_active": true, "kinetic_energy": "Co 90%"}, {"frequency_cm-1": 289, "symmetry": "B1u (∥ c)", "relative_intensity": 18, "raman_active": false, "kinetic_energy": "Ca 77%"}, {"frequency_cm-1": 299, "symmetry": "Ag", "relative_intensity": null, "raman_active": true, "kinetic_energy": "Co 67%, O 22%"}, {"frequency_cm-1": 301, "symmetry": "B3u (∥ a)", "relative_intensity": 13, "raman_active": false, "kinetic_energy": "Ca 68%, Co 23%"}, {"frequency_cm-1": 310, "symmetry": "B2g", "relative_intensity": null, "raman_active": true, "kinetic_energy": "Ca 76%"}, {"frequency_cm-1": 325, "symmetry": "B3u (∥ a)", "relative_intensity": 7, "raman_active": false, "kinetic_energy": "Ca 50%, Co 35%"}, {"frequency_cm-1": 334, "symmetry": "B1u (∥ c)", "relative_intensity": 0, "raman_active": false, "kinetic_energy": "Ca 58%, Co 27%"}, {"frequency_cm-1": 336, "symmetry": "B2g", "relative_intensity": null, "raman_active": true, "kinetic_energy": "Co 58%, O 26%, Ca 16%"}, {"frequency_cm-1": 351, "symmetry": "B1u (∥ c)", "relative_intensity": 2, "raman_active": false, "kinetic_energy": "O 91%"}, {"frequency_cm-1": 355, "symmetry": "Ag", "relative_intensity": null, "raman_active": true, "kinetic_energy": "Co 47%, Ca 33%, O 19%"}, {"frequency_cm-1": 363, "symmetry": "Ag", "relative_intensity": null, "raman_active": true, "kinetic_energy": "Co 42%, O 33%, Ca 25%"}, {"frequency_cm-1": 367, "symmetry": "B2g", "relative_intensity": null, "raman_active": true, "kinetic_energy": "Co 64%, O 24%"}, {"frequency_cm-1": 379, "symmetry": "B3u (∥ a)", "relative_intensity": 13, "raman_active": false, "kinetic_energy": "O 90%"}, {"frequency_cm-1": 408, "symmetry": "Ag", "relative_intensity": null, "raman_active": true, "kinetic_energy": "O 58%, Co 41%"}, {"frequency_cm-1": 414, "symmetry": "B2g", "relative_intensity": null, "raman_active": true, "kinetic_energy": "Co 50%, O 48%"}, {"frequency_cm-1": 430, "symmetry": "B3u (∥ a)", "relative_intensity": 0, "raman_active": false, "kinetic_energy": "O 86%"}, {"frequency_cm-1": 471, "symmetry": "B1u (∥ c)", "relative_intensity": 7, "raman_active": false, "kinetic_energy": "O 94%"}, {"frequency_cm-1": 486, "symmetry": "Ag", "relative_intensity": null, "raman_active": true, "kinetic_energy": "O 58%, Co 42%"}, {"frequency_cm-1": 499, "symmetry": "B2g", "relative_intensity": null, "raman_active": true, "kinetic_energy": "O 76%, Co 20%"}, {"frequency_cm-1": 504, "symmetry": "B2u (∥ b)", "relative_intensity": 0, "raman_active": false, "kinetic_energy": "O 99%", "motion": "stretches Co–O"}, {"frequency_cm-1": 506, "symmetry": "Au", "relative_intensity": null, "raman_active": false, "kinetic_energy": "O 97%", "motion": "stretches Co–O"}, {"frequency_cm-1": 515, "symmetry": "B1g", "relative_intensity": null, "raman_active": true, "kinetic_energy": "O 98%", "motion": "stretches Co–O"}, {"frequency_cm-1": 523, "symmetry": "B3g", "relative_intensity": null, "raman_active": true, "kinetic_energy": "O 95%", "motion": "stretches Co–O"}, {"frequency_cm-1": 526, "symmetry": "Au", "relative_intensity": null, "raman_active": false, "kinetic_energy": "O 92%", "motion": "stretches Co–O"}, {"frequency_cm-1": 533, "symmetry": "Ag", "relative_intensity": null, "raman_active": true, "kinetic_energy": "O 90%", "motion": "stretches Co–O"}, {"frequency_cm-1": 533, "symmetry": "B3g", "relative_intensity": null, "raman_active": true, "kinetic_energy": "O 85%", "motion": "stretches Co–O"}, {"frequency_cm-1": 534, "symmetry": "B2g", "relative_intensity": null, "raman_active": true, "kinetic_energy": "O 88%", "motion": "stretches Co–O"}, {"frequency_cm-1": 535, "symmetry": "B2u (∥ b)", "relative_intensity": 15, "raman_active": false, "kinetic_energy": "O 78%, Co 21%", "motion": "stretches Co–O"}, {"frequency_cm-1": 535, "symmetry": "B1u (∥ c)", "relative_intensity": 5, "raman_active": false, "kinetic_energy": "O 79%, Co 20%", "motion": "stretches Co–O"}, {"frequency_cm-1": 536, "symmetry": "B3u (∥ a)", "relative_intensity": 54, "raman_active": false, "kinetic_energy": "O 76%, Co 24%", "motion": "stretches Co–O"}, {"frequency_cm-1": 539, "symmetry": "B1g", "relative_intensity": null, "raman_active": true, "kinetic_energy": "O 91%", "motion": "stretches Co–O"}, {"frequency_cm-1": 546, "symmetry": "B2u (∥ b)", "relative_intensity": 3, "raman_active": false, "kinetic_energy": "O 97%", "motion": "stretches Co–O"}, {"frequency_cm-1": 551, "symmetry": "Ag", "relative_intensity": null, "raman_active": true, "kinetic_energy": "O 93%", "motion": "stretches Co–O"}, {"frequency_cm-1": 551, "symmetry": "B2g", "relative_intensity": null, "raman_active": true, "kinetic_energy": "O 86%", "motion": "stretches Co–O"}, {"frequency_cm-1": 553, "symmetry": "Ag", "relative_intensity": null, "raman_active": true, "kinetic_energy": "O 84%, Co 15%", "motion": "stretches Co–O"}, {"frequency_cm-1": 554, "symmetry": "B1g", "relative_intensity": null, "raman_active": true, "kinetic_energy": "O 93%", "motion": "stretches Co–O"}, {"frequency_cm-1": 554, "symmetry": "B3g", "relative_intensity": null, "raman_active": true, "kinetic_energy": "O 96%", "motion": "stretches Co–O"}, {"frequency_cm-1": 565, "symmetry": "B3u (∥ a)", "relative_intensity": 9, "raman_active": false, "kinetic_energy": "O 93%", "motion": "stretches Co–O"}, {"frequency_cm-1": 566, "symmetry": "B1u (∥ c)", "relative_intensity": 12, "raman_active": false, "kinetic_energy": "O 82%, Co 18%", "motion": "stretches Co–O"}, {"frequency_cm-1": 567, "symmetry": "Au", "relative_intensity": null, "raman_active": false, "kinetic_energy": "O 81%, Co 19%", "motion": "stretches Co–O"}, {"frequency_cm-1": 579, "symmetry": "B2g", "relative_intensity": null, "raman_active": true, "kinetic_energy": "O 93%", "motion": "stretches Co–O"}, {"frequency_cm-1": 585, "symmetry": "B3u (∥ a)", "relative_intensity": 18, "raman_active": false, "kinetic_energy": "O 70%, Co 30%", "motion": "stretches Co–O"}, {"frequency_cm-1": 589, "symmetry": "B1u (∥ c)", "relative_intensity": 68, "raman_active": false, "kinetic_energy": "O 75%, Co 24%", "motion": "stretches Co–O"}, {"frequency_cm-1": 591, "symmetry": "B3g", "relative_intensity": null, "raman_active": true, "kinetic_energy": "O 81%, Co 19%", "motion": "stretches Co–O"}, {"frequency_cm-1": 592, "symmetry": "B1g", "relative_intensity": null, "raman_active": true, "kinetic_energy": "O 78%, Co 21%", "motion": "stretches Co–O"}, {"frequency_cm-1": 594, "symmetry": "Au", "relative_intensity": null, "raman_active": false, "kinetic_energy": "O 73%, Co 27%", "motion": "stretches Co–O"}, {"frequency_cm-1": 606, "symmetry": "B2u (∥ b)", "relative_intensity": 100, "raman_active": false, "kinetic_energy": "O 69%, Co 30%", "motion": "stretches Co–O"}, {"frequency_cm-1": 614, "symmetry": "Ag", "relative_intensity": null, "raman_active": true, "kinetic_energy": "O 93%", "motion": "stretches Co–O"}, {"frequency_cm-1": 631, "symmetry": "B1u (∥ c)", "relative_intensity": 0, "raman_active": false, "kinetic_energy": "O 83%, Co 17%", "motion": "stretches Co–O"}, {"frequency_cm-1": 635, "symmetry": "B3u (∥ a)", "relative_intensity": 0, "raman_active": false, "kinetic_energy": "O 82%, Co 17%", "motion": "stretches Co–O"}, {"frequency_cm-1": 639, "symmetry": "B2g", "relative_intensity": null, "raman_active": true, "kinetic_energy": "O 92%", "motion": "stretches Co–O"}, {"frequency_cm-1": 647, "symmetry": "B1u (∥ c)", "relative_intensity": 3, "raman_active": false, "kinetic_energy": "O 88%", "motion": "stretches Co–O"}, {"frequency_cm-1": 649, "symmetry": "Ag", "relative_intensity": null, "raman_active": true, "kinetic_energy": "O 98%"}, {"frequency_cm-1": 651, "symmetry": "B3u (∥ a)", "relative_intensity": 0, "raman_active": false, "kinetic_energy": "O 97%", "motion": "stretches Co–O"}, {"frequency_cm-1": 657, "symmetry": "B2g", "relative_intensity": null, "raman_active": true, "kinetic_energy": "O 91%", "motion": "stretches Co–O"}, {"frequency_cm-1": 663, "symmetry": "B1u (∥ c)", "relative_intensity": 7, "raman_active": false, "kinetic_energy": "O 87%", "motion": "stretches Co–O"}, {"frequency_cm-1": 673, "symmetry": "Ag", "relative_intensity": null, "raman_active": true, "kinetic_energy": "O 92%", "motion": "stretches Co–O"}, {"frequency_cm-1": 674, "symmetry": "B3u (∥ a)", "relative_intensity": 0, "raman_active": false, "kinetic_energy": "O 79%, Co 21%", "motion": "stretches Co–O"}, {"frequency_cm-1": 686, "symmetry": "B2g", "relative_intensity": null, "raman_active": true, "kinetic_energy": "O 89%", "motion": "stretches Co–O"}]}, "structure": {"cell": {"a": 8.787, "b": 2.898, "c": 10.268}, "sites": [["Ca", "4c", 0.2386, 0.25, 0.1638], ["Co", "4c", 0.0559, 0.25, 0.3884], ["Co", "4c", 0.0839, 0.25, 0.9024], ["O", "4c", 0.0809, 0.25, 0.5719], ["O", "4c", 0.3023, 0.25, 0.8454], ["O", "4c", 0.3861, 0.25, 0.5238], ["O", "4c", 0.4688, 0.25, 0.2878]], "relaxed_in": "r²SCAN+U (U = 2.3 eV on Co)", "starting_structure": "a calculated one from the Materials Project"}, "ground_state": {"method": "r²SCAN+U", "program": "dft", "energy_above_hull_meV_per_atom": 39, "magnetic_order": "none"}, "notes_on_the_results": {"notes": ["The Born charges, as means over directions and each element's atoms, are 2.71 for Ca, 2.25 for Co and −1.80 for O. A line's dipole needn't follow from the mean Born charges, since their principal values run from 1.49 to 2.63 for Co and from −2.50 to −1.19 for O.", "The remaining notes are on the crystal's structure and ground state.", "The crystal lies 39 meV per atom above another structure of this formula, one from the Materials Project in space group Pmmn."]}, "run_times": {"this_property": ["r²SCAN+U DFPT Γ-point phonons, permittivity and Born charges with their ground state (28 atoms, 81 k-points, further k-points of its own for the field's response): 3.0 min on 16 vCPUs (AMD EPYC)."]}}